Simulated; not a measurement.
{"title": "the dangling bond of (*Si)₂(*SiF)Si• taking Cl from HCl, on Si(100)-(2×1), with one F on each dimer atom", "sort": "a dangling bond's halogenation", "process": "chemical etching, by neutral molecules or atoms in a vacuum, with no ions, light or solvent", "equation": "(*Si)₂(*SiF)Si• + HCl(g) → (*Si)₂(*SiF)SiCl + H(g)", "notation": "A star marks an atom that is bound to the rest of the solid, a dot a dangling bond, and (g) one molecule or atom in the gas.", "surface": "Si(100)-(2×1), with one F on each dimer atom. On the reacting Si atom, F was taken off, which leaves a dangling bond.", "molecules": ["HCl, hydrogen chloride"], "series": [{"series": "A dangling bond takes a halogen from a molecule (the surface: Si(100)-(2×1), with one F on each dimer atom; the site: 1; the atom's end groups: none; the atom's bonds to the solid: 3)", "what_changes": "the etchant", "here": "HCl"}, {"series": "A dangling bond takes a halogen from a molecule (the etchant: HCl; the atom's end groups: none; the atom's bonds to the solid: 3)", "what_changes": "the surface and its site", "here": "Si(100)-(2×1), with one F on each dimer atom; site 1; (*Si)₂(*SiF)Si"}], "method": {"slab": "The slab was cut from the bulk crystal, with 7 atomic layers and an H-capped back. The lowest 2 layers and their H are held. For this record DFT relaxed all but the 32 held atoms of the slab's 79 (Si₅₆H₁₆F₇), in a periodic cell of 10.87 by 10.87 Å at 90° (1.18 nm²) that is 27.5 Å high. The cell's sides and the held atoms' places were set beforehand, with our DFT code, another plane-wave PAW code.", "dft": "Plane-wave PAW DFT in VASP 6.6.1, with a cutoff of 500 eV, a 2×2 mesh of k-points shifted from Γ by 0.5 and 0.5 of a step, Gaussian smearing of 0.01 eV and a dipole correction. Each gas is one molecule in a box, at the same cutoff. The PAW datasets are VASP's Cl_h, F_GW_new, H_GW and Si, whose projectors are applied in real space on slabs. Structures were converged on r²SCAN+rVV10's own forces, to 0.03 eV/Å unless a doubt says otherwise, by our optimiser, in which a learned potential only chooses the next point. Each energy is then a single point from a fresh start, with its total moment held at a whole number. Where a closed shell on a slab had orbitals that polarise easily, or a narrow gap, a start with opposed moments was tried too, and a triplet if that won, if the gap was narrow or, in r²SCAN+rVV10, if one atom had filled and empty levels close together. A molecule with a small gap was tried at other total moments. Other methods began from r²SCAN+rVV10's moments, and on a slab kept an open shell's total. The lowest state is given, and that search can miss a lower one. The values in HSE06-D3(BJ), rev-vdW-DF2 and RPBE are such single points on r²SCAN+rVV10's structures, and not those methods' own minima or saddles. RPBE has no dispersion term, so can put a state that dispersion binds, as it does a large adsorbed molecule, far too high. Short launches in RPBE start each run, seed its spins, and print the charges of r²SCAN+rVV10's orbitals, which they then hold still. Their energies and forces, of which VASP can warn, aren't used. HSE06's exact exchange is on VASP's coarser grid (PRECFOCK = Fast), which by an estimate puts about 1% of such cases off by 0.02 to 0.05 eV, or over 10% of a small value.", "search": "Paths were searched with the potential PET-MAD (PET-MAD-S 1.6, learned from r²SCAN without spin), with D3(BJ) added. From 1 choice of reacting atoms it relaxed 108 poses with the bonds half made, tried to climb from 14 of them to saddles, and drove the bonds from 10 other starts, and found 5 paths, repeats included. One of the lowest paths was then tried in DFT. Each saddle has a negative curvature in DFT, and was followed down on both sides. A lower path, or another reaction altogether, may exist. Any barrier between the gas and the path's start wasn't searched for in DFT. Beside those counts, a second search from 31 new starts, with another learned potential, offered DFT one further path. The path that is given came from it. The lowest product was also sought by a second search, from new starts.", "clusters": "A value “on a cluster” is the slab's in HSE06-D3(BJ), plus the named method's less HSE06-D3(BJ)'s on H10ClSi4, which is cut from each structure around the reacting atoms, with H on its 9 cut bonds. A gas is its own cluster. Those runs are PySCF's, all-electron and scalar-relativistic (X2C), with density fitting and no counterpoise correction. The functionals are in x2c-TZVPPall with added diffuse functions, and the VV10 and rVV10 terms are evaluated on densities that were converged without them. CCSD(T) is on restricted Hartree–Fock orbitals in x2c-TZVPPall, with a frozen core, and without the empty natural orbitals that MP2 and HSE06 hardly fill. MP2 adds those orbitals and the step to x2c-QZVPPall with diffuse functions, without extrapolating. Whatever the cluster leaves out, such as most of a molecule's binding by dispersion, stays the hybrid's. As a test of the cut, the change from r²SCAN+rVV10 to HSE06-D3(BJ) in the barrier differs by 0.04 eV between cluster and slab, or 4% of that value. In six steps of deposition, ωB97M-V's values on a cluster lay a mean 0.07 eV (6%) from its values on the whole slab in our DFT code, mostly binding more, and 0.19 eV (25%) for one adsorption.", "zero_point_terms": "They are harmonic, from the vibrations of 6 atoms at and around the reacting bonds, with all the others held. DFT's are from central differences of 0.03 Å, which soften the turning of an X–H, so that a free H₂'s or HF's reads up to about 200i cm⁻¹. "}, "known_errors": ["For five abstractions of H from silanes and germane by H or Br atoms in the gas, whose measured activation energies are 0.03 to 0.22 eV, r²SCAN+rVV10 and HSE06-D3(BJ) gave no barrier, and CCSD(T) on r²SCAN+rVV10's paths was 67% too low, so all missed our mark. These checks, and any counts of repeated searches, are from calculations in our DFT code, another code. The quickest 26 of 28 steps that were searched afresh in both codes had the same sort of outcome, though in one a search found only a part of the path. Their r²SCAN+rVV10 barriers and other energies differed by a mean 0.018 eV (under 2%), and by at most 0.05 eV but for two reaction energies (0.13 and 0.28 eV), whose searches probably found different products. The other 2 weren't compared.", "In a random 44 steps with a whole barrier, a harder search from another seed moved that by a mean 0.04 eV (3%), and lowered no highest saddle by over 0.05 eV, but in two it found only a barrier 0.3 or 0.5 eV (5 or 48%) higher. Of eight with a partial or stray path, it lowered one by 1.05 eV (75% of those barriers' mean). Of 11 with no barrier, it gave a saddle in one. ", "Energies are electronic ones, extrapolated to no smearing, with no zero-point, thermal or entropy terms and no spin–orbit coupling. They hold for this slab and coverage, and the slab's size wasn't varied for this case."], "doubts": ["Semilocal DFT spreads an unpaired electron too widely, which usually lowers a radical's barriers, and can remove them."], "reacting_bonds": {"mechanism_searched": "The reacting Si atom takes Cl from the molecule, whose rest leaves as a radical. Its taking H instead wasn't searched, and may be easier.", "site_and_mechanism": "directly", "bonds_to_form": ["Si49–Cl80"], "bonds_to_break": ["Cl80–H81"]}, "outcome": "One saddle was found on the path.", "values": [{"quantity": "barrier", "definition": "The energy of the saddle less that of the path's start.", "eV": {"r²SCAN+rVV10": 0.89, "CCSD(T) on a cluster": 1.19, "HSE06-D3(BJ)": 1.01, "rev-vdW-DF2": 0.87, "RPBE": 0.78, "ωB97M-V on a cluster": 1.14}, "agreement": "The slab's 3 methods with dispersion span 0.14 eV, or 16% of r²SCAN+rVV10's value.", "zero_point_term_to_add_eV": {"r²SCAN+rVV10": -0.17}}, {"quantity": "saddle's energy from the gas", "definition": "The energy of the saddle less that of the reactants apart. It's negative where the saddle lies below the gas's level.", "eV": {"r²SCAN+rVV10": 0.59, "CCSD(T) on a cluster": 0.92, "HSE06-D3(BJ)": 0.71, "rev-vdW-DF2": 0.59, "RPBE": 0.92, "ωB97M-V on a cluster": 0.86}, "agreement": "The slab's 3 methods with dispersion agree on the sign, and span 0.12 eV, or 20% of r²SCAN+rVV10's value. RPBE, without dispersion, has the same sign as r²SCAN+rVV10.", "zero_point_term_to_add_eV": {"r²SCAN+rVV10": -0.12}}, {"quantity": "reverse barrier", "definition": "The energy of the saddle less that of the path's end.", "eV": {"r²SCAN+rVV10": 0.21, "CCSD(T) on a cluster": 0.49, "HSE06-D3(BJ)": 0.35, "rev-vdW-DF2": 0.12, "RPBE": 0.22, "ωB97M-V on a cluster": 0.49}, "agreement": "The slab's 3 methods with dispersion span 0.23 eV, or 110% of r²SCAN+rVV10's value.", "zero_point_term_to_add_eV": {"r²SCAN+rVV10": 0.0}}, {"quantity": "largest rise", "definition": "Each method's own largest rise from one state to a later one, between the reactants and the products, among the states that it calculated. In r²SCAN+rVV10 it's from the path's start to the saddle.", "eV": {"r²SCAN+rVV10": 0.89, "CCSD(T) on a cluster": 1.19, "HSE06-D3(BJ)": 1.01, "rev-vdW-DF2": 0.87, "RPBE": 0.92, "ωB97M-V on a cluster": 1.14}, "agreement": "The slab's 3 methods with dispersion span 0.14 eV, or 16% of r²SCAN+rVV10's value.", "zero_point_term_to_add_eV": {"r²SCAN+rVV10": -0.17}}, {"quantity": "adsorption energy", "definition": "The energy of the path's start less that of the reactants apart. It's negative where the gas binds, before it reacts. Only places near the reacting sites were searched.", "eV": {"r²SCAN+rVV10": -0.3, "CCSD(T) on a cluster": -0.27, "HSE06-D3(BJ)": -0.3, "rev-vdW-DF2": -0.29, "RPBE": 0.14, "ωB97M-V on a cluster": -0.29}, "agreement": "The slab's 3 methods with dispersion agree on the sign, and span 0.01 eV, or 3% of r²SCAN+rVV10's value. RPBE, without dispersion, has the opposite sign to r²SCAN+rVV10.", "zero_point_term_to_add_eV": {"r²SCAN+rVV10": 0.05}}, {"quantity": "reaction energy", "definition": "The energy of the products apart less that of the reactants apart. It's negative where the step releases energy. The surface after was relaxed from this path's end, and may not be in its lowest form.", "eV": {"r²SCAN+rVV10": 0.4, "CCSD(T) on a cluster": 0.43, "HSE06-D3(BJ)": 0.38, "rev-vdW-DF2": 0.51, "RPBE": 0.67, "ωB97M-V on a cluster": 0.34}, "agreement": "The slab's 3 methods with dispersion agree on the sign, and span 0.13 eV, or 32% of r²SCAN+rVV10's value. RPBE, without dispersion, has the same sign as r²SCAN+rVV10.", "zero_point_term_to_add_eV": {"r²SCAN+rVV10": -0.14}}, {"quantity": "reaction energy before anything leaves", "definition": "The energy of the path's end less that of the reactants apart.", "eV": {"r²SCAN+rVV10": 0.37, "CCSD(T) on a cluster": 0.42, "HSE06-D3(BJ)": 0.37, "rev-vdW-DF2": 0.47, "RPBE": 0.7, "ωB97M-V on a cluster": 0.36}, "agreement": "The slab's 3 methods with dispersion agree on the sign, and span 0.10 eV, or 27% of r²SCAN+rVV10's value. RPBE, without dispersion, has the same sign as r²SCAN+rVV10.", "zero_point_term_to_add_eV": {"r²SCAN+rVV10": -0.12}}, {"quantity": "desorption energy of what leaves", "definition": "The energy of the products apart less that of the path's end. It includes the surface's relaxation afterwards, and no barrier to it was searched for.", "eV": {"r²SCAN+rVV10": 0.03, "CCSD(T) on a cluster": 0.0, "HSE06-D3(BJ)": 0.01, "rev-vdW-DF2": 0.04, "RPBE": -0.03, "ωB97M-V on a cluster": -0.02}, "agreement": "The slab's 3 methods with dispersion agree on the sign, and span 0.03 eV.", "zero_point_term_to_add_eV": {"r²SCAN+rVV10": -0.02}}], "rate_constants": {"about": "log₁₀ of rates in s⁻¹ over one saddle at one site, by harmonic transition-state theory. Each takes its method's energies, and r²SCAN+rVV10's quantum vibrations of the atoms that the zero-point terms cover, with those under 50 cm⁻¹ raised to that. The spread is that of the methods with dispersion. It isn't the whole error, since tunnelling, other paths, anharmonic motion and the other atoms' entropy are left out. None is given where a barrier is too low for the theory, or from a molecule that the method binds by under 3kT. They haven't been checked against measurements, and aren't rates of growth or etching.", "tables": [{"of": "From the gas over the saddle. It's for a free site and an ideal gas at 1 Torr, and holds while adsorbed molecules mostly desorb again. None is given where they would mostly fill the site.", "rates": [{"celsius": 25, "log10_per_second": {"r²SCAN+rVV10": -4.3, "CCSD(T) on a cluster": -9.9, "HSE06-D3(BJ)": -6.4, "rev-vdW-DF2": -4.3, "RPBE": -10.0, "ωB97M-V on a cluster": -8.9}, "spread_in_decades": 5.6}, {"celsius": 250, "log10_per_second": {"r²SCAN+rVV10": -0.7, "CCSD(T) on a cluster": -3.9, "HSE06-D3(BJ)": -1.9, "rev-vdW-DF2": -0.7, "RPBE": -3.9, "ωB97M-V on a cluster": -3.3}, "spread_in_decades": 3.2}, {"celsius": 600, "log10_per_second": {"r²SCAN+rVV10": 1.5, "CCSD(T) on a cluster": -0.5, "HSE06-D3(BJ)": 0.7, "rev-vdW-DF2": 1.4, "RPBE": -0.5, "ωB97M-V on a cluster": -0.1}, "spread_in_decades": 2.0}]}, {"of": "From the path's start over the saddle. The molecule can desorb instead, so this doesn't rank gases by how readily they react.", "rates": [{"celsius": 25, "log10_per_second": {"r²SCAN+rVV10": 0.7, "CCSD(T) on a cluster": -4.3, "HSE06-D3(BJ)": -1.3, "rev-vdW-DF2": 1.0, "RPBE": null, "ωB97M-V on a cluster": -3.5}, "spread_in_decades": 5.3}, {"celsius": 250, "log10_per_second": {"r²SCAN+rVV10": 6.2, "CCSD(T) on a cluster": 3.3, "HSE06-D3(BJ)": 5.0, "rev-vdW-DF2": 6.3, "RPBE": null, "ωB97M-V on a cluster": 3.8}, "spread_in_decades": 3.0}, {"celsius": 600, "log10_per_second": {"r²SCAN+rVV10": 9.2, "CCSD(T) on a cluster": null, "HSE06-D3(BJ)": 8.5, "rev-vdW-DF2": 9.3, "RPBE": null, "ωB97M-V on a cluster": 7.7}}]}]}, "notes": ["A separate search over sites and conformers found no product of this equation alone that lies more than 0.05 eV below this path's."], "states": {"about": "All of these are r²SCAN+rVV10's, unless a key names another method. An atom's number is its place in the cell, and a bonded neighbour is any atom within about 1.3 times the sum of the covalent radii, which at a saddle can be a mere contact. Energies count from the surface before the step, with any arriving gas far away. An imaginary wavenumber is from DFT's curvature along a direction that the optimiser's model gave, so its size is roughly a lower limit. Stiff vibrations are the harmonic ones above 1300 cm⁻¹, of the atoms around the reacting bonds alone. An atom's moment is that within its Voronoi cell. A slab's gap and edges are those of the whole thin slab at its k-points, surface states and underside included, so they aren't the material's own. Those points omit Γ, so they can overstate even the slab's gap, and serve only to compare states. Where a molecule has no bound empty level, its LUMO is a state of its box. The dipole is the whole cell's, and is positive where its positive end is on top. Bader's charges are left out where their basins were doubtful, and on a slab with covalent bonds between like atoms, where their signs can mislead. Hirshfeld's are on another scale, and are usually several times smaller. ", "in_order": [{"state": "the surface before the step", "is": "a minimum", "bonded_neighbours_Å": {"Si49": "Si41 2.34, Si48 2.34, Si52 2.40"}, "hirshfeld_charges_e": {"Si49": 0.04}, "moments_muB": {"cell": 1.0, "Si49": 0.66}, "gap_eV": {"r²SCAN+rVV10": 1.09, "HSE06-D3(BJ)": 1.44}, "band_edges_from_the_vacuum_eV": {"r²SCAN+rVV10": {"highest_filled": -6.46, "lowest_empty": -5.38}, "HSE06-D3(BJ)": {"highest_filled": -6.73, "lowest_empty": -5.29}}, "dipole_e_Å": -0.9}, {"state": "the arriving gas", "is": "a molecule of HCl", "lengths_Å": {"Cl80–H81": 1.28}, "stiff_vibrations_per_cm": [2979], "bonded_neighbours_Å": {"Cl80": "H81 1.28", "H81": "Cl80 1.28"}, "hirshfeld_charges_e": {"Cl80": -0.11, "H81": 0.11}, "homo_lumo_gap_eV": {"r²SCAN+rVV10": 7.79, "HSE06-D3(BJ)": 8.3}}, {"state": "the path's start", "is": "a minimum", "energy_eV": -0.3, "lengths_Å": {"Si49–Cl80": 3.63, "Cl80–H81": 1.29}, "stiff_vibrations_per_cm": [2857], "bonded_neighbours_Å": {"Si49": "Si48 2.34, Si41 2.34, Si52 2.39", "Cl80": "H81 1.29", "H81": "Cl80 1.29"}, "hirshfeld_charges_e": {"Si49": 0.04, "Cl80": -0.06, "H81": 0.09}, "moments_muB": {"cell": 1.0, "Si49": 0.64}, "gap_eV": {"r²SCAN+rVV10": 1.07, "HSE06-D3(BJ)": 1.42}, "dipole_e_Å": -0.85}, {"state": "the saddle", "is": "a saddle", "energy_eV": 0.59, "lengths_Å": {"Si49–Cl80": 2.19, "Cl80–H81": 1.71}, "angles_deg": {"H81–Cl80–Si49": 170}, "imaginary_wavenumber_per_cm": 675, "bonded_neighbours_Å": {"Si49": "Cl80 2.19, Si41 2.35, Si48 2.35, Si52 2.41", "Cl80": "Si49 2.19", "H81": "none"}, "hirshfeld_charges_e": {"Si49": 0.08, "Cl80": -0.06, "H81": 0.03}, "moments_muB": {"cell": 1.0, "H81": 0.63, "Si49": 0.21}, "gap_eV": {"r²SCAN+rVV10": 1.28, "HSE06-D3(BJ)": 1.65}, "dipole_e_Å": -0.9}, {"state": "the path's end", "is": "a minimum", "energy_eV": 0.37, "lengths_Å": {"Si49–Cl80": 2.06, "Cl80–H81": 2.95}, "bonded_neighbours_Å": {"Si49": "Cl80 2.06, Si41 2.35, Si48 2.35, Si52 2.42", "Cl80": "Si49 2.06", "H81": "none"}, "hirshfeld_charges_e": {"Si49": 0.1, "Cl80": -0.07, "H81": 0.0}, "moments_muB": {"cell": 1.0, "H81": 0.97}, "gap_eV": {"r²SCAN+rVV10": 1.44, "HSE06-D3(BJ)": 1.89}, "dipole_e_Å": -0.97}, {"state": "the surface after the step", "is": "a minimum", "lengths_Å": {"Si49–Cl80": 2.06}, "bonded_neighbours_Å": {"Si49": "Cl80 2.06, Si48 2.35, Si41 2.35, Si52 2.42", "Cl80": "Si49 2.06"}, "hirshfeld_charges_e": {"Si49": 0.1, "Cl80": -0.07}, "gap_eV": {"r²SCAN+rVV10": 1.44, "HSE06-D3(BJ)": 1.89}, "band_edges_from_the_vacuum_eV": {"r²SCAN+rVV10": {"highest_filled": -6.68, "lowest_empty": -5.24}, "HSE06-D3(BJ)": {"highest_filled": -7.04, "lowest_empty": -5.15}}, "dipole_e_Å": -0.96}, {"state": "the leaving gas", "is": "an atom of H", "bonded_neighbours_Å": {"H81": "none"}, "hirshfeld_charges_e": {"H81": 0.0}, "moments_muB": {"molecule": 1.0, "H81": 1.0}}]}, "structures": {"about": "Positions in Å of the reacting groups and the atoms that hold them, with the vacuum along +z. The minima and saddles are r²SCAN+rVV10's. The slab is periodic in its plane, so two bonded atoms may be printed a cell apart.", "the path's start": "Si41 4.13 6.74 13.72; Si48 1.41 4.02 13.74; Si49 3.24 4.91 14.89; Si52 4.93 3.23 14.91; Cl80 0.33 5.39 17.01; H81 0.27 6.67 17.09", "the saddle": "Si41 4.14 6.74 13.71; Si48 1.41 4.02 13.71; Si49 3.21 4.94 14.90; Si52 4.92 3.24 14.92; Cl80 2.60 5.56 16.91; H81 1.94 6.22 18.35", "the path's end": "Si41 4.14 6.73 13.71; Si48 1.42 4.02 13.72; Si49 3.22 4.94 14.92; Si52 4.93 3.23 14.92; Cl80 2.72 5.44 16.85; H81 1.35 7.28 18.71"}, "run_times": ["search for the step's paths with the learned potential PET-MAD and D3(BJ) (81 atoms): 1,920 s on 16 vCPUs (AMD EPYC).", "starts for a second search with the learned potential PET-MAD and D3(BJ) (81 atoms): 252 s on 8 vCPUs (AMD EPYC).", "searches for saddles and their ends with a learned potential, and not DFT (81 atoms): 37 s on one shared H100.", "single points on a second search's paths with the learned potential PET-MAD and D3(BJ) (81 atoms): 37 s on 4 vCPUs (AMD EPYC).", "search for the lowest product with the learned potential PET-MAD and D3(BJ) (81 atoms): 124 s on 16 vCPUs (AMD EPYC).", "first guesses at the step's saddles with the learned potential PET-MAD and D3(BJ) (81 atoms): 382 s on 16 vCPUs (AMD EPYC).", "relaxations with a learned potential, and not DFT (80 atoms): 19 s on one shared H100.", "checks of the proposed structures with the learned potential PET-MAD and D3(BJ) (81 atoms): 21 s on 8 vCPUs (Intel Xeon).", "single points of a molecule or a capped cluster in HSE06-D3(BJ), ωB97M-V, r²SCAN+rVV10, in a triple-zeta basis, in PySCF, 7 runs (1 to 15 atoms): 6 to 160 s each on 8 vCPUs (AMD EPYC, Intel Xeon).", "CCSD(T) of a molecule or a capped cluster in a triple-zeta basis, with MP2 in a quadruple-zeta one, in PySCF, 4 runs (13 to 15 atoms): 139 to 351 s each on 16 vCPUs (AMD EPYC, Intel Xeon).", "CCSD(T) of a molecule or a capped cluster in a triple-zeta basis, with MP2 in a quadruple-zeta one, in PySCF, 3 runs (1 to 14 atoms): 4 to 96 s each on 8 vCPUs (AMD EPYC)."]}